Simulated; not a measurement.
{"formula": "C14H9ClN2O2", "space_group": "P2_1", "property": "band gap under pressure", "method": {"name": "r²SCAN+rVV10, from cells of slightly less and more volume with the shape and atoms relaxed, at 0 K", "program": "dft", "known_error": "In our tests of r²SCAN on nine mostly stiff crystals without moments, the gap's dE/d ln V was on average 1.0 eV from the measured one and its dE/dP 7 meV per GPa, though a soft crystal's error per GPa can be many times that."}, "notes": ["Its molecules, chains or layers are only weakly bound to one another, so the modulus, and any slope per GPa, is rough.", "The remaining notes are on the crystal's structure and ground state.", "In a crystal of molecules, the gap in r²SCAN+rVV10 was typically 35 to 45% narrower than by G₀W₀ in our tests."], "caution": "Some of these results are doubtful; see the notes after them.", "values": {"gap_slope_with_pressure_meV_per_GPa": -43.1, "gap_slope_with_log_volume_eV": 0.49, "least_direct_gap_slope_with_log_volume_eV": 0.41, "hydrostatic_bulk_modulus_GPa": 11.3}, "structure": {"cell": {"a": 6.236, "b": 4.945, "c": 18.701, "beta": 97.1}, "sites": [["C", "2a", 0, -0.0277, 0.1201], ["C", "2a", 0.0292, 0.6164, 0.2954], ["C", "2a", 0.0452, 0.7008, 0.5836], ["C", "2a", 0.0455, 0.3038, 0.2202], ["C", "2a", 0.073, 0.8243, 0.3488], ["C", "2a", 0.0902, 0.5, 0.6346], ["C", "2a", 0.0817, 0.7714, 0.0795], ["C", "2a", 0.1321, 0.0954, 0.1769], ["C", "2a", 0.1644, 0.2248, 0.452], ["C", "2a", 0.2857, 0.8528, 0.3842], ["C", "2a", 0.2974, 0.6963, 0.0957], ["C", "2a", 0.3281, 0.0541, 0.4364], ["C", "2a", 0.3484, 0.0184, 0.1917], ["C", "2a", 0.4316, 0.8183, 0.1511], ["H", "2a", -0.0202, 0.6752, 0.0356], ["H", "2a", 0.1663, 0.537, 0.8928], ["H", "2a", 0.1706, 0.8391, 0.5715], ["H", "2a", 0.199, 0.3802, 0.4926], ["H", "2a", 0.252, 0.4741, 0.6622], ["H", "2a", 0.3942, 0.5674, 0.3305], ["H", "2a", 0.402, 0.2551, 0.8375], ["H", "2a", 0.4526, 0.1175, 0.2344], ["H", "2a", 0.4908, 0.0751, 0.4638], ["O", "2a", 0.1728, 0.0728, 0.7357], ["O", "2a", 0.4488, 0.6929, 0.3698], ["N", "2a", 0.1613, 0.8631, 0.786], ["N", "2a", 0.1699, 0.4555, 0.2708], ["Cl", "2a", 0.402, 0.4448, 0.0455]], "relaxed_in": "r²SCAN+rVV10", "starting_structure": "a measured one from the Crystallography Open Database"}, "ground_state": {"method": "r²SCAN+rVV10", "program": "dft", "energy_above_hull_meV_per_atom": 320, "band_gap_eV": 3.06, "magnetic_order": "none"}, "notes_on_the_results": {"notes": ["With 2% less and more volume (steps of 0.02 in ln V), and the shape and atoms relaxed, the pressure changes by +0.25 and −0.21 GPa, which is a bulk modulus of 11.3 GPa. Each 1% of volume changes a by 0.67%, b by 0.13% and c by 0.24%, and the angles too.", "The r²SCAN+rVV10 gap changes by −11 meV when squeezed and by +9 meV when stretched, so dE/d ln V is 0.49 eV and dE/dP is −43.1 meV per GPa.", "The least direct gap changes by −9 meV when squeezed and by +8 meV when stretched, so its dE/d ln V is 0.41 eV and its dE/dP is −36.3 meV per GPa.", "A slope of under 1 eV in the volume is within the method's error, so even its sign is unsure.", "The remaining notes are on the crystal's structure and ground state.", "Its volume ends 7% smaller than in the measured structure from which it began. The calculation leaves out thermal and zero-point expansion."]}, "run_times": {"this_property": ["r²SCAN+rVV10 relaxation in a fixed cell, 9 runs (56 atoms, 72 k-points): from 31 s (1 step) to 3.6 min (10 steps) on 16 vCPUs (Intel Xeon), summing to 15 min.", "r²SCAN+rVV10 single point with band energies, 3 runs (56 atoms, 18 k-points): from 27 s (bands at 39 k-points) to 34 s (bands at 35 k-points) on 16 vCPUs (Intel Xeon), summing to 90 s.", "Together these used 4.3 vCPU-hours."]}}